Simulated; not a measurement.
{"formula": "Eu3MgTa2O9", "space_group": "P-3m1", "property": "orbital make-up of the electronic states", "method": {"name": "r²SCAN, with Löwdin's projections of the states", "program": "our DFT code", "known_error": "In our tests on 61 crystals, our DFT code and VASP agreed within 0.05 eV on a centre and 1 point on a share nine times in ten, but another choice of orbitals often changes a share by 10 to 60% of itself, and typically moves a centre by 0.1 eV, or by 0.3 for an early metal's d and 0.7 for a metal's p."}, "notes": ["Our DFT code projects the states on free atoms' orbitals, made orthogonal by Löwdin's method, and our own script averages over energy, so counts and shares are approximate.", "A shell's centre is the mean energy of the middle 80% of its filled states, over all its element's atoms, and its marks are the means around their 10% and 90% points. Its count includes its share of the bonds, so a formally empty shell has one too.", "What a shell has below the lowest energy that is counted, as in the 2s bands of N, O and F, is left out, so its count can be short.", "Energies are from the valence-band top, and states are counted down to −12 eV. A shell may have gaps between its marks, so its centre is a mean and needn't be a level. Weight in a distant band can pull a mark far out, and the centre too.", "The shares of the highest filled and the lowest empty state are means over any states that are degenerate with them. Those within 0.3 eV can differ, since a flatter band nearby can outweigh that state.", "The rest of the states lies in shells that aren't named, such as most elements' outer s, or in no orbital, as between the atoms. Most metals' empty p shells aren't projected on, so their neighbours' counts and shares take in part of that weight.", "The d shell of Eu is wide enough to take in part of the neighbours' states, so its weight in the filled states can be too high.", "These states are calculated without spin–orbit coupling, which would split Eu 4f and Ta 5d, and could mix or swap the make-up of the band edges.", "The remaining notes are on the crystal's structure and ground state.", "r²SCAN can make the volume of a compound of divalent Eu 5% too small.", "r²SCAN puts europium's filled 4f states too high, so the real gap may be much wider than r²SCAN's.", "With spin–orbit coupling a gap in r²SCAN is usually too narrow, so it needn't be nearer the real one than the gap without.", "r²SCAN can choose the wrong magnetic order, or give one to a crystal that really has none."], "caution": "The crystal's structure or ground state is in some doubt; see the notes after the results.", "values": {"filled_shells": {"Eu 5d": {"electrons_per_atom": 0.8, "centre_eV": -5.95, "lower_mark_eV": -7.8, "upper_mark_eV": -4.2}, "Eu 4f": {"electrons_per_atom": 6.9, "centre_eV": -0.14, "lower_mark_eV": -0.2, "upper_mark_eV": -0.1}, "Ta 5d": {"electrons_per_atom": 2.4, "centre_eV": -7.14, "lower_mark_eV": -8.2, "upper_mark_eV": -5.3}, "O 2p": {"electrons_per_atom": 5.0, "centre_eV": -5.63, "lower_mark_eV": -7.8, "upper_mark_eV": -4.1}}, "shares_within_0.3_eV_of_the_valence_band_top_percent": {"Eu 4f": 98, "O 2p": 1, "Ta 5d": 1}, "shares_within_0.3_eV_of_the_conduction_band_bottom_percent": {"Ta 5d": 60, "Eu 5d": 14, "O 2p": 13, "Eu 4f": 8, "the rest": 5}, "shares_of_the_highest_filled_state_percent": {"Eu 4f": 96, "O 2p": 4}, "shares_of_the_lowest_empty_state_percent": {"Ta 5d": 59, "Eu 5d": 14, "O 2p": 11, "Eu 4f": 9, "the rest": 6}, "other_spins_edge_below_the_valence_band_top_eV": 3.56, "other_spins_edge_above_the_conduction_band_bottom_eV": 0.18, "top_and_bottom_have_opposite_spins": false}, "structure": {"cell": {"a": 5.643, "c": 6.938}, "sites": [["Eu", "1a", 0, 0, 0], ["Eu", "2d", "1/3", "2/3", 0.3408], ["Mg", "1b", 0, 0, 0.5], ["Ta", "2d", "1/3", "2/3", 0.8218], ["O", "3e", 0.5, 0, 0], ["O", "6i", 0.1687, 0.8313, 0.671]], "relaxed_in": "r²SCAN", "starting_structure": "a calculated one from the Open Quantum Materials Database"}, "ground_state": {"method": "r²SCAN", "program": "our DFT code", "energy_above_hull_meV_per_atom": 4, "magnetic_order": "ferromagnetic"}, "notes_on_the_results": {"notes": ["The remaining notes are on the crystal's structure and ground state.", "Going by its formulas, the lowest mixture of competing phases holds more trivalent Eu than the crystal does. r²SCAN binds that ion too weakly, and so puts the crystal too low against that mixture."]}, "run_times": {"this_property": ["Our DFT code, r²SCAN single point with density of states (15 atoms, 180 k-points, 1,152-point k-mesh for the density of states, spin-polarised): 20 s on 16 vCPUs (AMD EPYC)."]}}